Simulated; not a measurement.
{"formula": "HgCdO2", "space_group": "C2/m", "property": "spin–orbit splittings at the band edges", "method": {"name": "r²SCAN with spin–orbit coupling", "program": "dft", "known_error": "In our tests on 11 semiconductors with no atom heavier than tellurium, r²SCAN's split-off energies were typically 5% under the measured ones (in Carrier and Wei, arXiv:cond-mat/0403409), while its gaps are usually too narrow, and its spin splittings have had only one test against measurement (Sakano et al., arXiv:1205.3005)."}, "notes": ["The bands, and so the gap, were made self-consistent with spin–orbit coupling, with no atom moved.", "The crystal has an inversion, which with time reversal keeps every level twofold, so no band's spins are split.", "Coordinates of k are in the reciprocal axes of the conventional cell.", "The remaining notes are on the crystal's structure and ground state.", "The gap of an oxide of Zn, Cd, In or tetravalent Sn in r²SCAN is often half the real one."], "structure": {"cell": {"a": 6.043, "b": 3.476, "c": 6.297, "beta": 101.27}, "sites": [["Hg", "2a", 0, 0, 0], ["Cd", "2d", 0, 0.5, 0.5], ["O", "4i", 0.129, 0, 0.3139]], "relaxed_in": "r²SCAN", "starting_structure": "a calculated one from the Materials Project"}, "values": {"r²SCAN_gap_without_the_coupling_eV": 0.95, "r²SCAN_gap_with_the_coupling_eV": 0.99, "valence_top_at": "zone-boundary point k = (1, 0, 0)", "conduction_bottom_at": "Γ", "valence_spin_splitting_meV": 0, "valence_spin_splitting_coefficient_α_eV_Å": 0, "conduction_spin_splitting_meV": 0, "conduction_spin_splitting_coefficient_α_eV_Å": 0}, "ground_state": {"method": "r²SCAN", "program": "dft", "energy_above_hull_meV_per_atom": 0, "magnetic_order": "none"}, "notes_on_the_results": {"notes": ["Without the coupling, neither edge is a threefold level that lies clear of the other bands, so no split-off energy is given."]}, "run_times": {"this_property": ["r²SCAN+SOC single point with band energies (4 atoms, 240 k-points, with a search for the band edges): 14 s on 16 vCPUs (AMD EPYC)."]}}